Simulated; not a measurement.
{"formula": "MoSiP3O11", "space_group": "R-3c", "property": "band gap", "method": {"name": "HSE06, without phonons or spin–orbit coupling", "program": "dft", "known_error": "In our one test on a magnet of a 4d or 5d metal HSE06's gap was about 2 eV wider than the measured one, and in 44 magnetic insulators of 3d metals it missed by 0.7 eV on average."}, "notes": ["Excitations within a partly filled d shell can absorb light far below this gap.", "An atomic sphere holds only a third to three quarters of a 4d or 5d ion's spin.", "Coordinates of k are in the reciprocal axes of the conventional cell.", "The remaining notes are on the crystal's structure and ground state.", "The gap in r²SCAN+U may be too narrow, but a U on Mo or W can also open a gap in a crystal that is really a metal.", "r²SCAN+U can choose the wrong magnetic order, or give one to a crystal that really has none."], "caution": "Some of these results are doubtful; see the notes after them.", "values": {"band_gap_eV": 4.38, "gap_type": "direct", "valence_top_at": "zone-boundary point k = (0, 0.5, 1)", "conduction_bottom_at": "zone-boundary point k = (0, 0.5, 1)", "least_direct_gap_eV": 4.38, "sizes_of_the_largest_moments_within_atomic_spheres_μB": {"Mo": 1.78}}, "structure": {"cell": {"a": 8.463, "c": 40.173}, "sites": [["Mo", "12c", 0, 0, 0.1593], ["Si", "12c", 0, 0, 0.0395], ["P", "36f", 0.0044, 0.3007, 0.214], ["O", "6b", 0, 0, 0], ["O", "18e", 0.218, 0, 0.25], ["O", "36f", 0.0438, 0.1983, 0.553], ["O", "36f", 0.0736, 0.2228, 0.8728], ["O", "36f", 0.0945, 0.2329, 0.1905]], "relaxed_in": "r²SCAN+U (U = 2.7 eV on Mo)", "starting_structure": "a measured one from the Crystallography Open Database"}, "ground_state": {"method": "r²SCAN+U", "program": "dft", "energy_above_hull_meV_per_atom": 0, "band_gap_eV": 4.83, "magnetic_order": "antiferromagnetic", "kind_of_order_is_decided_in_this_method": false}, "notes_on_the_results": {"notes": ["HSE06 can hold up moments and open a false gap in a compound of a 4d or 5d metal that is really a metal, as many ruthenates and molybdates are.", "The remaining notes are on the crystal's structure and ground state.", "The magnetic order is undecided, since the lowest states are too close to rank with confidence.", "The gap depends on the order: in r²SCAN+U and on the same k-points, another state, with a net moment of 1.5 μB per formula unit, has a gap that is 0.11 eV narrower."]}, "run_times": {"this_property": ["HSE06 single point with band energies (64 atoms, 4 k-points, bands at 2 k-points, spin-polarised): 69 s on 32 vCPUs (AMD EPYC).", "PBEsol+U single point (64 atoms, 4 k-points, spin-polarised): 22 s on 4 vCPUs (AMD EPYC).", "HSE06 single point (64 atoms, 4 k-points, spin-polarised): 4.2 min on 16 vCPUs (AMD EPYC).", "Together these used 1.7 vCPU-hours."]}}